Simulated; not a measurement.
{"material": "amorphous Zn₅₅Si₂₆Sn₁₉ oxide", "family": "amorphous oxide semiconductors", "design": {"base": "Zn", "second": "Sn", "second_percent": 19, "third": "Si", "third_percent": 26, "fourth": null, "fourth_percent": 0}, "nominal_atomic_percent": {"O": 59.18, "Si": 10.61, "Sn": 7.76, "Zn": 22.45}, "method": "One cell of this glass, which learned potentials quenched from the melt and DFT then relaxed. One cell's values scatter about the glass's. Springs kept the hot anions from pairing. So fast a quench leaves more disorder than a real glass has, and the composition may really crystallise or unmix. VASP then calculated the cells in r²SCAN+rVV10 at one k-point, without spin. A cell counts as relaxed if no force is over 0.15 eV/Å. A learned potential proposes how the ions follow a strain or a field, and directions in which it slides are pinned. That can leave one cell's modulus a fifth too high. The moduli are Voigt's averages, an upper bound. Neighbours are counted within 1.32 times the cation's usual distance to its three nearest anions, and their means are over the cations. The mean bond length averages each kind of bond's median. The formation energy is from the elements' crystals and molecules, whose runs had their own cutoff and k-meshes, with no correction. The electrons' responses are plain r²SCAN's. The spectrum is of independent electrons on a finer mesh, with the empty bands raised by HSE06's shift. Tauc's line is fitted where α is 30,000 to 200,000 per cm, and no gap is given where it ends well below the cells' lowest transitions. The index is at 633 nm, from ε∞ in a finite field, with that spectrum's dispersion.", "check_against_measurements": {"summary": "Against measurements on dense films and bulk glasses of oxides and oxynitrides, this method's mean error, and its root-mean-square error in a change, were: density 1% low and 5% (45 cases); Young's modulus 18% low and 21% (29 cases); index 1% high and 3% (34 cases); dielectric constant κ 3% low and 37% (76 cases); Tauc gap 13% low and 23% (31 cases, and 1 with no value). Over amorphous materials of all sorts, they were 1% high and 2% for 50 bond lengths, and 1% high and 13% for 53 coordination numbers. No formation energy or thermal conductivity was compared.", "properties": {"density": {"bar": "met", "least_change_taken_as_resolved": "12%"}, "Young's modulus": {"bar": "missed, with an error in a change of 21% (23% among films), against a bar of 11% and 64% for predicting no change", "least_change_taken_as_resolved": "26%"}, "refractive index": {"bar": "missed, with an error in a change of 4.1% among films, against a bar of 3.5% and 19% for predicting no change", "least_change_taken_as_resolved": "7%"}, "dielectric constant κ": {"bar": "missed, with an error in a change of 37% (45% among films), against a bar of 15% and 90% for predicting no change", "least_change_taken_as_resolved": "57%"}, "mean bond length": {"bar": "missed, with an error in a change of 2.7% among films, against a bar of 2% and 22% for predicting no change", "least_change_taken_as_resolved": "4%"}, "mean coordination number": {"bar": "missed, with an error in a change of 13% (15% among films), against a bar of 10% and 69% for predicting no change", "least_change_taken_as_resolved": "17%"}}}, "atoms_in_the_cell": {"O": 61, "Si": 11, "Sn": 8, "Zn": 23}, "density_g_per_cm3": 4.988, "youngs_modulus_gpa": 91.249, "mean_coordination": 4.619, "mean_bond_length_angstrom": 1.946, "formation_energy_ev_per_atom": -2.06, "bulk_modulus_gpa": 91.347, "shear_modulus_gpa": 34.214, "failures": [], "structure_from_the_learned_potential": {"cubic_cell_side_angstrom": 10.814, "positions_angstrom": {"O": [[7.43, 7.901, 10.076], [1.12, 8.982, 8.748], [2.622, 10.253, 6.995], [0.042, 7.428, 3.375], [6.761, 5.491, 8.972], [7.768, 10.797, 0.242], [10.12, 4.692, 2.246], [4.119, 4.667, 1.546], [4.122, 4.288, 9.08], [2.129, 10.06, 4.292], [1.713, 6.031, 8.728], [0.391, 1.195, 2.72], [7.059, 5.778, 0.801], [1.228, 6.177, 5.47], [5.795, 3.152, 5.559], [1.821, 4.592, 0.085], [8.961, 2.483, 4.519], [8.125, 3.606, 7.062], [2.666, 3.87, 6.457], [8.621, 8.401, 4.559], [7.081, 8.307, 6.674], [4.638, 1.564, 3.496], [9.785, 6.611, 7.451], [3.441, 7.437, 4.656], [2.489, 10.463, 1.087], [3.386, 10.047, 9.597], [8.667, 7.656, 1.938], [10.37, 9.54, 0.081], [0.061, 0.713, 7.523], [5.297, 0.149, 6.156], [9.908, 0.171, 5.147], [9.055, 1.919, 1.525], [0.099, 3.154, 6.809], [3.891, 4.014, 4.037], [9.552, 1.394, 9.717], [3.918, 1.626, 10.603], [5.317, 10.164, 0.953], [4.325, 7.556, 2.114], [2.444, 7.689, 0.161], [9.892, 9.786, 2.67], [1.36, 1.007, 9.865], [5.835, 6.621, 4.036], [10.596, 6.318, 10.622], [8.969, 5.415, 4.903], [1.889, 1.6, 5.41], [7.627, 0.658, 6.784], [0.874, 3.662, 4.368], [9.084, 9.344, 8.157], [0.353, 8.676, 6.11], [4.643, 5.754, 6.808], [7.162, 2.382, 10.378], [5.63, 2.209, 8.006], [10.582, 4.16, 9.194], [5.162, 9.295, 4.008], [4.984, 7.052, 10.2], [2.019, 5.461, 2.892], [3.486, 7.984, 7.933], [7.384, 0.135, 3.573], [6.463, 3.742, 3.281], [6.016, 10.591, 8.706], [2.317, 2.809, 2.167]], "Si": [[8.409, 1.466, 0.097], [4.709, 7.761, 3.687], [0.756, 5.233, 9.868], [6.125, 0.779, 7.405], [2.992, 4.17, 2.673], [9.473, 8.306, 3.184], [6.618, 6.494, 10.208], [5.195, 2.976, 4.051], [2.751, 0.525, 10.522], [2.663, 9.307, 8.288], [1.383, 3.113, 5.805]], "Sn": [[3.854, 6.17, 8.659], [9.155, 8.208, 6.477], [4.028, 8.782, 0.546], [0.011, 5.423, 3.985], [0.91, 10.665, 5.869], [10.429, 10.46, 9.119], [7.716, 3.866, 5.058], [9.225, 0.853, 3.344]], "Zn": [[1.582, 8.054, 4.507], [9.646, 4.714, 7.438], [3.833, 10.207, 5.284], [5.928, 5.399, 2.313], [5.996, 6.875, 6.056], [3.535, 3.519, 10.734], [6.939, 3.56, 8.774], [4.441, 3.506, 7.202], [9.073, 5.876, 1.148], [0.329, 2.391, 8.73], [2.301, 1.24, 3.42], [9.254, 1.659, 6.421], [0.624, 7.998, 10.442], [6.966, 10.13, 5.277], [5.681, 0.03, 2.725], [8.371, 9.041, 0.601], [2.595, 6.16, 1.205], [0.578, 10.442, 1.564], [5.83, 0.782, 10.386], [3.133, 5.584, 5.443], [0.872, 6.964, 7.219], [0.182, 3.008, 2.088], [7.164, 9.093, 8.577]]}}, "structure_relaxed_by_dft": {"cubic_cell_side_angstrom": 10.757, "positions_angstrom": {"O": [[7.399, 7.872, 10.042], [1.118, 8.925, 8.685], [2.627, 10.194, 6.94], [0.002, 7.405, 3.368], [6.657, 5.514, 8.871], [7.729, 0.035, 0.259], [10.057, 4.676, 2.229], [4.103, 4.654, 1.554], [4.099, 4.238, 9.058], [2.137, 9.971, 4.237], [1.714, 5.994, 8.695], [0.417, 1.181, 2.71], [7.023, 5.711, 0.768], [1.22, 6.15, 5.444], [5.753, 3.101, 5.531], [1.798, 4.574, 0.113], [8.928, 2.511, 4.498], [8.05, 3.614, 7.027], [2.624, 3.834, 6.457], [8.527, 8.417, 4.557], [7.031, 8.221, 6.668], [4.563, 1.523, 3.455], [9.752, 6.563, 7.439], [3.464, 7.406, 4.67], [2.504, 10.418, 1.126], [3.362, 9.993, 9.557], [8.55, 7.621, 1.953], [10.309, 9.506, 0.083], [0.112, 0.701, 7.478], [5.284, 0.14, 6.093], [9.851, 0.18, 5.114], [9.051, 1.97, 1.496], [0.067, 3.129, 6.754], [3.846, 3.968, 4.036], [9.492, 1.404, 9.626], [3.926, 1.615, 10.566], [5.33, 10.087, 0.927], [4.305, 7.494, 2.112], [2.411, 7.683, 0.18], [9.802, 9.75, 2.639], [1.357, 1.018, 9.846], [5.833, 6.529, 4.015], [10.511, 6.289, 10.564], [8.89, 5.434, 4.879], [1.886, 1.581, 5.355], [7.608, 0.65, 6.763], [0.877, 3.65, 4.325], [9.029, 9.287, 8.114], [0.338, 8.623, 6.069], [4.614, 5.671, 6.763], [7.123, 2.426, 10.315], [5.587, 2.182, 7.975], [10.517, 4.125, 9.157], [5.209, 9.218, 3.979], [4.946, 7.036, 10.165], [2.008, 5.461, 2.894], [3.491, 7.929, 7.888], [7.345, 0.218, 3.545], [6.416, 3.682, 3.251], [5.959, 10.517, 8.657], [2.305, 2.803, 2.108]], "Si": [[8.376, 1.514, 0.082], [4.724, 7.691, 3.677], [0.742, 5.207, 9.826], [6.094, 0.762, 7.356], [2.96, 4.156, 2.668], [9.376, 8.283, 3.177], [6.574, 6.476, 10.15], [5.148, 2.924, 4.028], [2.748, 0.527, 10.494], [2.664, 9.255, 8.237], [1.363, 3.08, 5.762]], "Sn": [[3.853, 6.112, 8.611], [9.097, 8.135, 6.457], [4.03, 8.722, 0.538], [10.75, 5.402, 3.964], [0.913, 10.598, 5.806], [10.367, 10.406, 9.059], [7.653, 3.865, 5.031], [9.195, 0.895, 3.319]], "Zn": [[1.586, 7.993, 4.467], [9.597, 4.68, 7.41], [3.833, 10.082, 5.257], [5.902, 5.342, 2.287], [5.97, 6.792, 6.044], [3.498, 3.488, 10.711], [6.865, 3.574, 8.717], [4.382, 3.44, 7.17], [9.013, 5.86, 1.139], [0.354, 2.372, 8.684], [2.356, 1.208, 3.356], [9.213, 1.666, 6.398], [0.602, 7.96, 10.385], [6.965, 10.046, 5.215], [5.67, 0.016, 2.687], [8.308, 9.029, 0.62], [2.598, 6.152, 1.205], [0.586, 10.369, 1.569], [5.803, 0.805, 10.314], [3.113, 5.538, 5.412], [0.894, 6.954, 7.198], [0.197, 2.996, 2.033], [7.112, 9.035, 8.53]]}}, "run_times": ["melt and quench on the learned potential PET-MAD-S 1.6 (with VASP's single points, to correct its pressure), 6 runs (100 to 103 atoms): 2,381 to 4,966 s each on 16 vCPUs (AMD EPYC, Intel Xeon).", "r²SCAN+rVV10 relaxation in VASP, 6 runs (100 to 103 atoms): 890 to 3,503 s each on 16 vCPUs (AMD EPYC, Intel Xeon).", "r²SCAN response to a field in VASP, 4 runs (100 to 103 atoms): 1,060 to 2,227 s each on 16 vCPUs (AMD EPYC, Intel Xeon).", "r²SCAN+rVV10 force constants in VASP, 4 runs (100 to 103 atoms): 1,301 to 2,050 s each on 16 vCPUs (AMD EPYC, Intel Xeon).", "r²SCAN+rVV10 elastic constants in VASP, 6 runs (100 to 103 atoms): 2,731 to 5,883 s each on 16 vCPUs (AMD EPYC, Intel Xeon).", "HSE06 levels in VASP, 4 runs (100 to 103 atoms): 271 to 451 s each on 16 vCPUs (AMD EPYC, Intel Xeon).", "r²SCAN optical spectrum in VASP, 4 runs (100 to 103 atoms): 1,856 to 3,448 s each on 16 vCPUs (AMD EPYC)."]}